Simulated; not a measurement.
{"series": "Guests on W's site in WO3 (P2_1/c)", "what_changes": "the guest", "about": "These values are gathered from the members' own records, and the series may have further members that aren't given here. A pair of members is compared in the methods that have both. The methods disagree on it if two put it in opposite orders, each by more than any stated margin, and it's otherwise too close to tell if one is within that margin. Signs are counted likewise. A percentage is null where the mean size is within the margin. Agreement between methods doesn't show that they're right.", "quantities": [{"quantity": "the acceptor level, at which it turns negative, in eV above the valence-band top", "methods_and_checks": ["Each member is one guest atom in a supercell at one k-point, corrected for the cell's size, and usually by a larger cell in r²SCAN, which in narrow gaps has four. With VASP its structures were searched for in PBEsol and relaxed in r²SCAN, with rVV10 where that is named. The hybrids HSE06 and DD-RSH-CAM, in our DFT code, start mainly from those and from each other's, and r²SCAN's levels are set against HSE06's band edges, so the three aren't independent. Spin–orbit coupling is left out. Where an element has several sites, members may be on different ones. A value that isn't settled is left out, and the members' own records have further doubts. On 104 measured levels r²SCAN was 14% of the gap off on average, which passed our mark. It missed on 3d metals on a site and in Ge. On 105 measured levels HSE06 was 13% of the gap off on average, which passed our mark. It missed on 3d metals on a site, on interstitials and in Ge. On 98 measured levels DD-RSH-CAM was 16% of the gap off on average, which passed our mark. It missed on 3d metals on a site, on interstitials, in Ge, on single acceptors, on interstitial hydrogen and on 3d metals. The tests of the method as it's run here weren't blind: the calculation, and our rules for which values count, were refined after results on those cases had been seen, though nothing was fitted to them. In earlier blind tests against measurement, all three passed our mark on hydrogen and missed it on single donors, and r²SCAN passed it on 3d metals and missed it on single acceptors. A level in the gap is never negative, so the tally of signs says nothing here."], "members": [{"member": "B", "note": "It is (0/−3) in HSE06 and DD-RSH-CAM. It isn't settled in r²SCAN.", "HSE06": 1.89, "DD-RSH-CAM": 2.55}, {"member": "C", "note": "It is (+2/−2) in each method.", "r²SCAN": 1.69, "HSE06": 1.81, "DD-RSH-CAM": 2.46}, {"member": "Mg", "note": "It is (+1/−1) in r²SCAN and HSE06.", "r²SCAN": 1.37, "HSE06": 1.46, "DD-RSH-CAM": 2.09}, {"member": "P", "note": "It is (+2/−1) in r²SCAN and DD-RSH-CAM. It is (+1/−1) in HSE06.", "r²SCAN": 1.66, "HSE06": 1.77, "DD-RSH-CAM": 2.43}, {"member": "Ca", "note": "None is counted, though there may be one, in r²SCAN. It isn't settled in HSE06 and DD-RSH-CAM."}, {"member": "Mn", "note": "It is (+1/−2) in each method.", "r²SCAN": 1.41, "HSE06": 1.53, "DD-RSH-CAM": 2.3}, {"member": "Co", "note": "It is (0/−2) in r²SCAN. It isn't settled in HSE06 and DD-RSH-CAM. It was also given starting structures that our other runs suggested, which other members may have lacked.", "r²SCAN": 1.55}, {"member": "Ni", "r²SCAN": 1.44, "HSE06": 1.66, "DD-RSH-CAM": 2.32}, {"member": "Zn", "r²SCAN": 1.61, "HSE06": 1.77, "DD-RSH-CAM": 2.44}, {"member": "Ge", "note": "It is (+2/−2) in r²SCAN and HSE06. It is (+2/−1) in DD-RSH-CAM. It was also given starting structures that our other runs suggested, which other members may have lacked.", "r²SCAN": 1.29, "HSE06": 1.44, "DD-RSH-CAM": 2.01}, {"member": "As", "note": "It isn't settled in r²SCAN and HSE06. It has no larger supercell. It was also given starting structures that our other runs suggested, which other members may have lacked.", "DD-RSH-CAM": 1.92}, {"member": "Sr", "note": "It is (0/−2) in each method.", "r²SCAN": 1.58, "HSE06": 1.69, "DD-RSH-CAM": 2.3}, {"member": "Y", "note": "None is counted, though there may be one, in r²SCAN. It isn't settled in HSE06 and DD-RSH-CAM."}, {"member": "Mo", "note": "It is (0/−2) in r²SCAN.", "r²SCAN": 2.87, "HSE06": 2.69, "DD-RSH-CAM": 3.05}, {"member": "Ru", "r²SCAN": 1.56, "HSE06": 1.35, "DD-RSH-CAM": 1.73}, {"member": "Rh", "r²SCAN": 1.3, "HSE06": 1.17, "DD-RSH-CAM": 1.94}, {"member": "Pd", "note": "It is (+1/−1) in r²SCAN and DD-RSH-CAM.", "r²SCAN": 1.19, "HSE06": 1.45, "DD-RSH-CAM": 1.85}, {"member": "Cd", "note": "It is (0/−2) in each method. At a charge of +3 the larger supercell gave no usable energy for its lowest state.", "r²SCAN": 1.56, "HSE06": 1.64, "DD-RSH-CAM": 2.18}, {"member": "Sb", "note": "It isn't settled in HSE06.", "r²SCAN": 0.95, "DD-RSH-CAM": 1.78}, {"member": "Ba", "note": "It is (0/−2) in each method.", "r²SCAN": 1.73, "HSE06": 1.8, "DD-RSH-CAM": 2.34}, {"member": "Ce", "note": "It is (0/−2) in each method.", "r²SCAN": 1.41, "HSE06": 1.48, "DD-RSH-CAM": 2.03}, {"member": "Gd", "note": "None is counted, though there may be one, in r²SCAN. It isn't settled in HSE06 and DD-RSH-CAM. Its 4f electrons are held in the core."}, {"member": "Re", "note": "None is counted, though there may be one, in r²SCAN.", "HSE06": 2.68, "DD-RSH-CAM": 3.15}, {"member": "Ir", "r²SCAN": 1.72, "HSE06": 1.52, "DD-RSH-CAM": 2.0}, {"member": "Pt", "r²SCAN": 1.17, "HSE06": 1.12, "DD-RSH-CAM": 1.87}, {"member": "Au", "note": "It is (0/−3) in HSE06 and DD-RSH-CAM.", "r²SCAN": 1.43, "HSE06": 1.82, "DD-RSH-CAM": 2.41}, {"member": "Bi", "note": "It is (+3/−1) in r²SCAN. It is (+1/−1) in HSE06.", "r²SCAN": 0.97, "HSE06": 1.04, "DD-RSH-CAM": 1.69}], "agreement": {"margin": 0.05, "all methods": {"on_each_member's_sign": {"agree": 22, "disagree": 0}, "on_each_pair's_order": {"agree": 162, "disagree": 25, "too_close_to_tell": 42}}, "HSE06 against DD-RSH-CAM": {"on_each_member's_sign": {"agree": 21, "disagree": 0}, "on_each_pair's_order": {"agree": 173, "disagree": 5, "too_close_to_tell": 32}, "mean_difference": -0.589, "mean_absolute_difference_as_percent_of_the_mean_size": 26.2, "mean_absolute_difference_in_changes_between_members_as_percent_of_their_mean_size": 32.5}, "r²SCAN against DD-RSH-CAM": {"on_each_member's_sign": {"agree": 20, "disagree": 0}, "on_each_pair's_order": {"agree": 130, "disagree": 24, "too_close_to_tell": 36}, "mean_difference": -0.665, "mean_absolute_difference_as_percent_of_the_mean_size": 30.8, "mean_absolute_difference_in_changes_between_members_as_percent_of_their_mean_size": 63.4}}}, {"quantity": "the donor level, at which it stops being positive, in eV below the conduction-band bottom", "methods_and_checks": ["Each member is one guest atom in a supercell at one k-point, corrected for the cell's size, and usually by a larger cell in r²SCAN, which in narrow gaps has four. With VASP its structures were searched for in PBEsol and relaxed in r²SCAN, with rVV10 where that is named. The hybrids HSE06 and DD-RSH-CAM, in our DFT code, start mainly from those and from each other's, and r²SCAN's levels are set against HSE06's band edges, so the three aren't independent. Spin–orbit coupling is left out. Where an element has several sites, members may be on different ones. A value that isn't settled is left out, and the members' own records have further doubts. On 104 measured levels r²SCAN was 14% of the gap off on average, which passed our mark. It missed on 3d metals on a site and in Ge. On 105 measured levels HSE06 was 13% of the gap off on average, which passed our mark. It missed on 3d metals on a site, on interstitials and in Ge. On 98 measured levels DD-RSH-CAM was 16% of the gap off on average, which passed our mark. It missed on 3d metals on a site, on interstitials, in Ge, on single acceptors, on interstitial hydrogen and on 3d metals. The tests of the method as it's run here weren't blind: the calculation, and our rules for which values count, were refined after results on those cases had been seen, though nothing was fitted to them. In earlier blind tests against measurement, all three passed our mark on hydrogen and missed it on single donors, and r²SCAN passed it on 3d metals and missed it on single acceptors. A level in the gap is never negative, so the tally of signs says nothing here."], "members": [{"member": "C", "note": "It is (+2/−2) in each method.", "r²SCAN": 1.42, "HSE06": 1.35, "DD-RSH-CAM": 1.4}, {"member": "Mg", "note": "It is (+1/−1) in r²SCAN and HSE06.", "r²SCAN": 1.73, "HSE06": 1.7, "DD-RSH-CAM": 1.98}, {"member": "Al", "r²SCAN": 1.84, "HSE06": 1.74, "DD-RSH-CAM": 1.84}, {"member": "P", "note": "It is (+2/−1) in r²SCAN and DD-RSH-CAM. It is (+1/−1) in HSE06.", "r²SCAN": 1.45, "HSE06": 1.4, "DD-RSH-CAM": 1.43}, {"member": "Ca", "note": "None is counted, though there may be one, in r²SCAN. It isn't settled in HSE06 and DD-RSH-CAM."}, {"member": "Sc", "note": "It has no larger supercell.", "r²SCAN": 2.09, "HSE06": 2.06, "DD-RSH-CAM": 2.25}, {"member": "Mn", "note": "It is (+1/−2) in each method.", "r²SCAN": 1.7, "HSE06": 1.64, "DD-RSH-CAM": 1.56}, {"member": "Co", "note": "It isn't settled in HSE06 and DD-RSH-CAM. It was also given starting structures that our other runs suggested, which other members may have lacked.", "r²SCAN": 1.9}, {"member": "Ni", "note": "It is (+2/0) in HSE06.", "r²SCAN": 1.87, "HSE06": 2.23, "DD-RSH-CAM": 2.35}, {"member": "Zn", "r²SCAN": 1.67, "HSE06": 1.66, "DD-RSH-CAM": 2.01}, {"member": "Ga", "note": "It isn't settled in HSE06. It has no larger supercell.", "r²SCAN": 1.71, "DD-RSH-CAM": 1.65}, {"member": "Ge", "note": "It is (+2/−2) in r²SCAN and HSE06. It is (+2/−1) in DD-RSH-CAM. It was also given starting structures that our other runs suggested, which other members may have lacked.", "r²SCAN": 1.81, "HSE06": 1.73, "DD-RSH-CAM": 1.85}, {"member": "Sr", "note": "It is (+2/0) in each method.", "r²SCAN": 1.74, "HSE06": 1.74, "DD-RSH-CAM": 1.94}, {"member": "Y", "note": "None is counted, though there may be one, in r²SCAN. It isn't settled in HSE06 and DD-RSH-CAM."}, {"member": "Mo", "note": "It is (+2/0) in r²SCAN. None is counted, though there may be one, in HSE06 and DD-RSH-CAM.", "r²SCAN": 2.46}, {"member": "Ru", "r²SCAN": 1.82, "HSE06": 2.21, "DD-RSH-CAM": 2.44}, {"member": "Rh", "r²SCAN": 2.24, "HSE06": 2.35, "DD-RSH-CAM": 2.24}, {"member": "Pd", "note": "It is (+1/−1) in r²SCAN and DD-RSH-CAM.", "r²SCAN": 1.92, "HSE06": 1.89, "DD-RSH-CAM": 2.01}, {"member": "Cd", "note": "It is (+2/0) in each method. At a charge of +3 the larger supercell gave no usable energy for its lowest state.", "r²SCAN": 1.95, "HSE06": 1.91, "DD-RSH-CAM": 2.03}, {"member": "In", "r²SCAN": 1.79, "HSE06": 1.76, "DD-RSH-CAM": 2.0}, {"member": "Ba", "note": "None is counted, though there may be one, in each method."}, {"member": "Ce", "note": "It is (+2/0) in r²SCAN and HSE06.", "r²SCAN": 1.98, "HSE06": 2.01, "DD-RSH-CAM": 2.15}, {"member": "Gd", "note": "None is counted, though there may be one, in r²SCAN. It isn't settled in HSE06 and DD-RSH-CAM. Its 4f electrons are held in the core."}, {"member": "Er", "note": "Its 4f electrons are held in the core.", "r²SCAN": 2.12, "HSE06": 2.16, "DD-RSH-CAM": 2.42}, {"member": "Re", "note": "It isn't settled in r²SCAN.", "HSE06": 0.59, "DD-RSH-CAM": 0.98}, {"member": "Ir", "r²SCAN": 1.99, "HSE06": 2.3, "DD-RSH-CAM": 2.15}, {"member": "Pt", "r²SCAN": 2.08, "HSE06": 2.3, "DD-RSH-CAM": 2.2}, {"member": "Au", "note": "None is counted, though there may be one, in r²SCAN. It isn't settled in HSE06 and DD-RSH-CAM."}, {"member": "Bi", "note": "It is (+3/−1) in r²SCAN. It is (+1/−1) in HSE06. It is (+3/0) in DD-RSH-CAM.", "r²SCAN": 2.13, "HSE06": 2.13, "DD-RSH-CAM": 2.33}], "agreement": {"margin": 0.05, "all methods": {"on_each_member's_sign": {"agree": 22, "disagree": 0}, "on_each_pair's_order": {"agree": 157, "disagree": 30, "too_close_to_tell": 43}}, "DD-RSH-CAM against r²SCAN": {"on_each_member's_sign": {"agree": 21, "disagree": 0}, "on_each_pair's_order": {"agree": 143, "disagree": 23, "too_close_to_tell": 44}, "mean_difference": 0.151, "mean_absolute_difference_as_percent_of_the_mean_size": 9.4, "mean_absolute_difference_in_changes_between_members_as_percent_of_their_mean_size": 82.4}, "HSE06 against r²SCAN": {"on_each_member's_sign": {"agree": 20, "disagree": 0}, "on_each_pair's_order": {"agree": 142, "disagree": 13, "too_close_to_tell": 35}, "mean_difference": 0.0465, "mean_absolute_difference_as_percent_of_the_mean_size": 5.3, "mean_absolute_difference_in_changes_between_members_as_percent_of_their_mean_size": 61.8}}}, {"quantity": "formation energy from the elements at 0 K, with the Fermi level in mid-gap, in eV", "methods_and_checks": ["The guest comes from its element at 0 K, and any atom that it replaces returns to its own, so no compound limits their chemical potentials. The Fermi level is in the middle of HSE06's gap, and each method has its own lowest charge there. The elements have r²SCAN's structures and magnetic orders in each method, but for weak moments and moves worth under 0.05 eV, and any change that r²SCAN found in a larger supercell is added in each. Unless it's noted otherwise, the r²SCAN and rev-vdW-DF2 values are VASP's, shifted by our DFT code's difference from it on single points in r²SCAN. The HSE06 value comes from the same code and supercells as its levels, with no dispersion forces. The rev-vdW-DF2 value comes from single points in VASP on r²SCAN's structures and spins, at each charge within 0.5 eV of the lowest in r²SCAN. HSE06's and rev-vdW-DF2's formation energies haven't been checked against measurements."], "members": [{"member": "C", "note": "HSE06's value rests on elemental W, and a hybrid is poorly suited to a metal with partly filled d bands.", "r²SCAN": 7.66, "HSE06": 6.98, "rev-vdW-DF2": 7.24}, {"member": "Mg", "note": "The shift of VASP's values is 0.42 eV upwards.", "r²SCAN": 5.77, "rev-vdW-DF2": 5.54}, {"member": "P", "note": "HSE06's value rests on elemental W, and a hybrid is poorly suited to a metal with partly filled d bands. The shift of VASP's values is 0.32 eV upwards.", "r²SCAN": 3.78, "HSE06": 3.23, "rev-vdW-DF2": 3.82}, {"member": "Ca", "note": "The shift of VASP's values is 0.40 eV upwards.", "r²SCAN": 5.87, "rev-vdW-DF2": 5.55}, {"member": "Mn", "note": "The charge in mid-gap is −2 in r²SCAN, −2 in HSE06, −1 in rev-vdW-DF2. HSE06's value rests on elemental Mn and W, and a hybrid is poorly suited to a magnetic metal. The shift of VASP's values is 0.22 eV upwards.", "r²SCAN": 5.24, "HSE06": 5.37, "rev-vdW-DF2": 5.08}, {"member": "Co", "note": "The charge in mid-gap is −2 in r²SCAN, −1 in rev-vdW-DF2. The shift of VASP's values is 0.35 eV upwards. It was also given starting structures that our other runs suggested, which other members may have lacked.", "r²SCAN": 8.77, "rev-vdW-DF2": 8.49}, {"member": "Ni", "note": "The charge in mid-gap is −1 in r²SCAN, 0 in HSE06, −1 in rev-vdW-DF2. HSE06's value rests on elemental Ni and W, and a hybrid is poorly suited to a magnetic metal. The shift of VASP's values is 0.24 eV upwards.", "r²SCAN": 9.57, "HSE06": 8.44, "rev-vdW-DF2": 9.59}, {"member": "Zn", "r²SCAN": 8.61, "rev-vdW-DF2": 8.41}, {"member": "Ge", "note": "HSE06's value rests on elemental W, and a hybrid is poorly suited to a metal with partly filled d bands. The shift of VASP's values is 0.34 eV upwards. It was also given starting structures that our other runs suggested, which other members may have lacked.", "r²SCAN": 6.02, "HSE06": 5.7, "rev-vdW-DF2": 5.86}, {"member": "As", "note": "The shift of VASP's values is 0.36 eV upwards. It has no larger supercell. It was also given starting structures that our other runs suggested, which other members may have lacked.", "r²SCAN": 6.69, "rev-vdW-DF2": 6.43}, {"member": "Sr", "note": "HSE06's value rests on elemental W, and a hybrid is poorly suited to a metal with partly filled d bands. The shift of VASP's values is 0.40 eV upwards.", "r²SCAN": 6.32, "HSE06": 6.04, "rev-vdW-DF2": 5.97}, {"member": "Y", "note": "The shift of VASP's values is 0.45 eV upwards.", "r²SCAN": 2.13, "rev-vdW-DF2": 2.09}, {"member": "Zr", "note": "The shift of VASP's values is 0.44 eV upwards.", "r²SCAN": -0.23, "rev-vdW-DF2": -0.09}, {"member": "Nb", "note": "The shift of VASP's values is 0.45 eV upwards.", "r²SCAN": -0.33, "rev-vdW-DF2": -0.2}, {"member": "Mo", "note": "HSE06's value rests on elemental Mo and W, and a hybrid is poorly suited to a metal with partly filled d bands. The shift of VASP's values is 0.42 eV upwards.", "r²SCAN": 1.05, "HSE06": 1.08, "rev-vdW-DF2": 0.98}, {"member": "Ru", "note": "The charge in mid-gap is 0 in r²SCAN, −1 in HSE06, 0 in rev-vdW-DF2. HSE06's value rests on elemental Ru and W, and a hybrid is poorly suited to a metal with partly filled d bands.", "r²SCAN": 6.75, "HSE06": 6.61, "rev-vdW-DF2": 6.5}, {"member": "Rh", "note": "HSE06's value rests on elemental Rh and W, and a hybrid is poorly suited to a metal with partly filled d bands. The shift of VASP's values is 0.25 eV upwards.", "r²SCAN": 8.52, "HSE06": 8.32, "rev-vdW-DF2": 8.3}, {"member": "Pd", "note": "HSE06's value rests on elemental Pd and W, and a hybrid is poorly suited to a metal with partly filled d bands. The shift of VASP's values is 0.33 eV upwards.", "r²SCAN": 10.57, "HSE06": 10.46, "rev-vdW-DF2": 10.16}, {"member": "Cd", "note": "The shift of VASP's values is 0.25 eV upwards. At a charge of +3 the larger supercell gave no usable energy for its lowest state.", "r²SCAN": 10.29, "rev-vdW-DF2": 9.96}, {"member": "In", "note": "The shift of VASP's values is 0.38 eV upwards.", "r²SCAN": 7.29, "rev-vdW-DF2": 7.41}, {"member": "Sn", "note": "The shift of VASP's values is 0.34 eV upwards.", "r²SCAN": 5.65, "rev-vdW-DF2": 5.67}, {"member": "Sb", "note": "The shift of VASP's values is 0.45 eV upwards.", "r²SCAN": 5.19, "rev-vdW-DF2": 5.27}, {"member": "Ba", "note": "HSE06's value rests on elemental W, and a hybrid is poorly suited to a metal with partly filled d bands. The shift of VASP's values is 0.39 eV upwards.", "r²SCAN": 6.57, "HSE06": 6.47, "rev-vdW-DF2": 6.07}, {"member": "Ce", "note": "HSE06's value rests on elemental Ce and W, and a hybrid is poorly suited to a metal with partly filled d bands. The shift of VASP's values is 0.44 eV upwards.", "r²SCAN": 0.89, "HSE06": 0.2, "rev-vdW-DF2": 1.02}, {"member": "Gd", "note": "The shift of VASP's values is 0.77 eV upwards. The 4f electrons of Gd are held in the core, in the metal too, which may move all these values alike by some tenths of an eV. Its 4f electrons are held in the core.", "r²SCAN": 2.66, "rev-vdW-DF2": 2.73}, {"member": "Er", "note": "The shift of VASP's values is 0.86 eV upwards. The 4f electrons of Er are held in the core, in the metal too, which may move all these values alike by some tenths of an eV. Its 4f electrons are held in the core.", "r²SCAN": 2.26, "rev-vdW-DF2": 2.36}, {"member": "Hf", "note": "The shift of VASP's values is 0.68 eV upwards.", "r²SCAN": -0.49, "rev-vdW-DF2": -0.26}, {"member": "Ta", "note": "The shift of VASP's values is 0.31 eV upwards.", "r²SCAN": -1.04, "rev-vdW-DF2": -0.84}, {"member": "Re", "note": "HSE06's value rests on elemental Re and W, and a hybrid is poorly suited to a metal with partly filled d bands. The shift of VASP's values is 0.30 eV downwards.", "r²SCAN": 1.7, "HSE06": 1.87, "rev-vdW-DF2": 1.53}, {"member": "Ir", "note": "The charge in mid-gap is 0 in r²SCAN, −1 in HSE06, 0 in rev-vdW-DF2. HSE06's value rests on elemental Ir and W, and a hybrid is poorly suited to a metal with partly filled d bands.", "r²SCAN": 7.61, "HSE06": 7.63, "rev-vdW-DF2": 7.3}, {"member": "Pt", "note": "The charge in mid-gap is −1 in r²SCAN, −2 in rev-vdW-DF2.", "r²SCAN": 9.57, "rev-vdW-DF2": 9.24}, {"member": "Au", "note": "The shift of VASP's values is 0.23 eV upwards.", "r²SCAN": 12.3, "rev-vdW-DF2": 11.66}, {"member": "Bi", "note": "HSE06's value rests on elemental W, and a hybrid is poorly suited to a metal with partly filled d bands. The shift of VASP's values is 0.24 eV upwards.", "r²SCAN": 7.97, "HSE06": 7.95, "rev-vdW-DF2": 7.64}], "agreement": {"margin": 0.1, "all methods": {"on_each_member's_sign": {"agree": 32, "disagree": 0, "too_close_to_tell": 1}, "on_each_pair's_order": {"agree": 513, "disagree": 4, "too_close_to_tell": 11}}, "rev-vdW-DF2 against r²SCAN": {"on_each_member's_sign": {"agree": 32, "disagree": 0, "too_close_to_tell": 1}, "on_each_pair's_order": {"agree": 513, "disagree": 4, "too_close_to_tell": 11}, "mean_difference": -0.142, "mean_absolute_difference_as_percent_of_the_mean_size": 3.9, "mean_absolute_difference_in_changes_between_members_as_percent_of_their_mean_size": 6.2}, "HSE06 against r²SCAN": {"on_each_member's_sign": {"agree": 15, "disagree": 0}, "on_each_pair's_order": {"agree": 104, "disagree": 0, "too_close_to_tell": 1}, "mean_difference": -0.258, "mean_absolute_difference_as_percent_of_the_mean_size": 5.1, "mean_absolute_difference_in_changes_between_members_as_percent_of_their_mean_size": 11.7}}}, {"quantity": "its charge with the Fermi level in mid-gap", "methods_and_checks": ["Each member is one guest atom in a supercell at one k-point, corrected for the cell's size, and usually by a larger cell in r²SCAN, which in narrow gaps has four. With VASP its structures were searched for in PBEsol and relaxed in r²SCAN, with rVV10 where that is named. The hybrids HSE06 and DD-RSH-CAM, in our DFT code, start mainly from those and from each other's, and r²SCAN's levels are set against HSE06's band edges, so the three aren't independent. Spin–orbit coupling is left out. Where an element has several sites, members may be on different ones. A value that isn't settled is left out, and the members' own records have further doubts. On 104 measured levels r²SCAN was 14% of the gap off on average, which passed our mark. It missed on 3d metals on a site and in Ge. On 105 measured levels HSE06 was 13% of the gap off on average, which passed our mark. It missed on 3d metals on a site, on interstitials and in Ge. On 98 measured levels DD-RSH-CAM was 16% of the gap off on average, which passed our mark. It missed on 3d metals on a site, on interstitials, in Ge, on single acceptors, on interstitial hydrogen and on 3d metals. The tests of the method as it's run here weren't blind: the calculation, and our rules for which values count, were refined after results on those cases had been seen, though nothing was fitted to them. In earlier blind tests against measurement, all three passed our mark on hydrogen and missed it on single donors, and r²SCAN passed it on 3d metals and missed it on single acceptors. In the tallies, a charge of 0 or two equal charges count as too close to tell."], "members": [{"member": "C", "r²SCAN": 2.0, "HSE06": 2.0, "DD-RSH-CAM": 2.0}, {"member": "Mg", "r²SCAN": -1.0}, {"member": "P", "r²SCAN": 2.0, "HSE06": 2.0, "DD-RSH-CAM": 2.0}, {"member": "Ca", "r²SCAN": -2.0, "DD-RSH-CAM": -2.0}, {"member": "Mn", "r²SCAN": -2.0, "HSE06": -2.0, "DD-RSH-CAM": 1.0}, {"member": "Co", "note": "It was also given starting structures that our other runs suggested, which other members may have lacked.", "r²SCAN": -2.0}, {"member": "Ni", "r²SCAN": -1.0, "HSE06": 0.0, "DD-RSH-CAM": 0.0}, {"member": "Zn", "r²SCAN": 0.0}, {"member": "Ge", "note": "It was also given starting structures that our other runs suggested, which other members may have lacked.", "r²SCAN": -2.0, "HSE06": -2.0, "DD-RSH-CAM": 2.0}, {"member": "As", "note": "It has no larger supercell. It was also given starting structures that our other runs suggested, which other members may have lacked.", "r²SCAN": -1.0}, {"member": "Sr", "r²SCAN": 0.0, "HSE06": 0.0, "DD-RSH-CAM": 0.0}, {"member": "Y", "r²SCAN": -3.0}, {"member": "Zr", "r²SCAN": -2.0}, {"member": "Nb", "r²SCAN": -1.0}, {"member": "Mo", "r²SCAN": 0.0, "HSE06": 0.0, "DD-RSH-CAM": 0.0}, {"member": "Ru", "r²SCAN": 0.0, "HSE06": -1.0, "DD-RSH-CAM": -1.0}, {"member": "Rh", "r²SCAN": -1.0, "HSE06": -1.0, "DD-RSH-CAM": 0.0}, {"member": "Pd", "r²SCAN": -2.0, "HSE06": -2.0, "DD-RSH-CAM": -1.0}, {"member": "Cd", "note": "At a charge of +3 the larger supercell gave no usable energy for its lowest state.", "r²SCAN": 0.0}, {"member": "In", "r²SCAN": -3.0}, {"member": "Sn", "r²SCAN": -2.0}, {"member": "Sb", "r²SCAN": -1.0}, {"member": "Ba", "r²SCAN": 0.0, "HSE06": 0.0, "DD-RSH-CAM": 0.0}, {"member": "Ce", "r²SCAN": -2.0, "HSE06": -2.0, "DD-RSH-CAM": 0.0}, {"member": "Gd", "note": "Its 4f electrons are held in the core.", "r²SCAN": -3.0}, {"member": "Er", "note": "Its 4f electrons are held in the core.", "r²SCAN": -3.0}, {"member": "Hf", "r²SCAN": -2.0}, {"member": "Ta", "r²SCAN": -1.0}, {"member": "Re", "r²SCAN": 1.0, "HSE06": 1.0, "DD-RSH-CAM": 1.0}, {"member": "Ir", "r²SCAN": 0.0, "HSE06": -1.0, "DD-RSH-CAM": 0.0}, {"member": "Pt", "r²SCAN": -1.0}, {"member": "Au", "r²SCAN": -1.0}, {"member": "Bi", "r²SCAN": -1.0, "HSE06": -1.0, "DD-RSH-CAM": -1.0}], "agreement": {"all methods": {"on_each_member's_sign": {"agree": 6, "disagree": 2, "too_close_to_tell": 8}, "on_each_pair's_order": {"agree": 54, "disagree": 22, "too_close_to_tell": 44}}, "DD-RSH-CAM against r²SCAN": {"on_each_member's_sign": {"agree": 6, "disagree": 2, "too_close_to_tell": 8}, "on_each_pair's_order": {"agree": 55, "disagree": 21, "too_close_to_tell": 44}, "mean_difference": 0.688, "mean_absolute_difference_as_percent_of_the_mean_size": 72.2, "mean_absolute_difference_in_changes_between_members_as_percent_of_their_mean_size": 84.4}, "HSE06 against r²SCAN": {"on_each_member's_sign": {"agree": 9, "disagree": 0, "too_close_to_tell": 6}, "on_each_pair's_order": {"agree": 76, "disagree": 2, "too_close_to_tell": 27}, "mean_difference": -0.0667, "mean_absolute_difference_as_percent_of_the_mean_size": 18.8, "mean_absolute_difference_in_changes_between_members_as_percent_of_their_mean_size": 24.7}}}, {"quantity": "the distance from the guest to its nearest atom at that charge, in Å", "methods_and_checks": ["It is VASP's, in the first supercell, after a search in PBEsol, and wasn't checked against measurement. Each functional relaxes from the last one's structure, and stops once it's predicted to gain under 8 meV more (16 in r²SCAN, after its first step), so distances may be a few hundredths of an Å off its own minimum, or still the last one's."], "members": [{"member": "C", "r²SCAN": 1.27}, {"member": "Mg", "r²SCAN": 1.92}, {"member": "P", "r²SCAN": 1.48}, {"member": "Ca", "r²SCAN": 2.17}, {"member": "Mn", "r²SCAN": 1.77}, {"member": "Co", "note": "It was also given starting structures that our other runs suggested, which other members may have lacked.", "r²SCAN": 1.74}, {"member": "Ni", "r²SCAN": 1.85}, {"member": "Zn", "r²SCAN": 1.86}, {"member": "Ge", "note": "It was also given starting structures that our other runs suggested, which other members may have lacked.", "r²SCAN": 1.82}, {"member": "As", "note": "It has no larger supercell. It was also given starting structures that our other runs suggested, which other members may have lacked.", "r²SCAN": 1.74}, {"member": "Sr", "r²SCAN": 2.31}, {"member": "Y", "r²SCAN": 2.13}, {"member": "Zr", "r²SCAN": 1.95}, {"member": "Nb", "r²SCAN": 1.81}, {"member": "Mo", "r²SCAN": 1.73}, {"member": "Ru", "r²SCAN": 1.74}, {"member": "Rh", "r²SCAN": 1.78}, {"member": "Pd", "r²SCAN": 1.93}, {"member": "Cd", "note": "At a charge of +3 the larger supercell gave no usable energy for its lowest state.", "r²SCAN": 2.11}, {"member": "In", "r²SCAN": 2.07}, {"member": "Sn", "r²SCAN": 1.99}, {"member": "Sb", "r²SCAN": 1.91}, {"member": "Ba", "r²SCAN": 2.44}, {"member": "Ce", "r²SCAN": 2.08}, {"member": "Gd", "note": "Its 4f electrons are held in the core.", "r²SCAN": 2.15}, {"member": "Er", "note": "Its 4f electrons are held in the core.", "r²SCAN": 2.11}, {"member": "Hf", "r²SCAN": 1.94}, {"member": "Ta", "r²SCAN": 1.83}, {"member": "Re", "r²SCAN": 1.73}, {"member": "Ir", "r²SCAN": 1.82}, {"member": "Pt", "r²SCAN": 1.89}, {"member": "Au", "r²SCAN": 1.96}, {"member": "Bi", "r²SCAN": 2.02}]}]}